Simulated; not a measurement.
{"material": "amorphous SiO₂/largely crystalline HfO₂ with an oxide layer of 75% Ga and 25% Ge", "family": "dipole layers between amorphous silica and largely crystalline hafnia", "design": {"dopant": "Ge", "codopant": "Ga", "share": 75}, "added_cations_1e14_per_cm2": {"Ga": 5.44, "Ge": 1.81}, "method": "Learned potentials made this structure. NEP89 quenched the two films, and PET-MAD relaxed them, and then, with every mass set to 25 u, melted the middle of the stack at 5000 K, held it at 3200 K for 4.5 ps, cooled it to 1400 K in 9 ps and then to 100 K, and relaxed it. r²SCAN at 500 eV (PAW, Γ point, dipole correction) then relaxed it for up to 12 steps, towards 0.12 eV/Å. Atoms tagged 0 stayed where the potentials put them, and those tagged 2 moved as one body. The undoped stacks' and crystalline oxides' values were calculated beforehand in the DFT code, with the same PAW files. A threshold shift is the vacuum step of a blank, which is the same stack with a layer of HfO₂, less this stack's.", "check_against_measurements": "This method missed its check: for six elements, differences between mean shifts were 0.32 V off, where 0.25 was allowed and predicting no change gives 0.44. That supports a large change's direction, and not its size. The other quantities are unchecked. No measured shift was compared for Ga. No measured shift was compared for Ge.", "limits": "There is no silicon channel, gate metal or fixed charge, and the layer was put at the interface by hand. The potentials have no explicit long-range electrostatics. PET-MAD's energies favour large dipoles more than r²SCAN's do, so it probably exaggerates differences between layers. The slab's free faces can set its gap. The melt's height is fixed by an assumed volume for each oxide, which the added thickness mostly repeats.", "note": "This is one small glass. Its step scatters from glass to glass by 0.6 to 1.2 V, depending on the layer, so only the mean of many is a prediction. A state's shares are as the DFT code divides it among the atoms, and another division would give other shares.", "zero_of_the_shifts": "The blank only adds HfO₂ to HfO₂, which should shift nothing, yet its vacuum step lies 0.26 ± 0.05 V from that of the stack with no layer, for an unknown cause. So the zero of these shifts is unsure by about that much, and those from the blank were mostly more negative than the measured ones.", "threshold_shift_of_all_cells_V": {"mean": 0.175, "standard_error": 0.072, "cells": 128, "mean_from_the_stack_with_no_layer": 0.44}, "r2SCAN": {"vacuum_step_hafnia_less_silica_eV": -0.649, "slab_gap_eV": 4.005, "highest_filled_state_shares": {"O": 0.95, "Si": 0.0, "Hf": 0.05, "Ga": 0.0, "Ge": 0.0}, "lowest_empty_state_shares": {"O": 0.6, "Si": 0.04, "Hf": 0.18, "Ga": 0.12, "Ge": 0.06}, "threshold_shift_V": -0.125, "largest_force_left_eV_per_angstrom": 0.079, "dopants": {"Ga": {"effective_coordination_number": 3.91, "oxygen_bond_angstrom": 1.853, "share_of_its_oxygens_on_Si": 0.3, "share_of_its_oxygens_on_Hf": 0.61}, "Ge": {"effective_coordination_number": 3.96, "oxygen_bond_angstrom": 1.748, "share_of_its_oxygens_on_Si": 0.25, "share_of_its_oxygens_on_Hf": 0.5}}, "Si_O_Si_bridges": 44, "oxygens_on_one_Si": 8, "O_O_bonds": 0}, "structure_from_the_learned_potentials": {"cell_angstrom": [10.5, 10.5, 29.0], "elements": "O O O O O O Si O O O O Si O Si O O O O O O Si Si O O O Si O O Si Si O O Si O O O Si Si O O O Si O Si O Si O O O O O Si Si Si O O Si Si O Si O Si O Si O O O Si O O O Si O O O Hf O O O Hf Hf Hf O O O Hf Hf O O O O O O O O O O O Hf O O Hf O Hf O Hf O O Hf Hf O O Hf O O Hf Hf Hf O O O O O Hf Hf Hf O O O O O O Hf O O O Hf Hf O O Hf Hf O O Ga Ga Ge O O O Ga Ge O O O Ga O O Ga O O O O Ga O", "tags": "100011010110110101000100011010111101001101001011100110001101101100100010121122221211212212122221111112212112212121122112222121111212211211122212111111111111111111111", "positions_angstrom": [[0.252, 5.463, 12.862], [0.661, 9.747, 8.311], [6.392, 0.08, 6.046], [7.056, 6.276, 7.936], [9.364, 1.407, 11.949], [6.608, 4.983, 10.094], [3.548, 4.322, 8.558], [1.073, 0.595, 12.9], [1.014, 5.761, 5.688], [0.218, 8.649, 12.878], [5.171, 6.007, 11.93], [2.032, 4.522, 5.987], [4.257, 9.553, 13.76], [6.676, 9.223, 10.149], [0.21, 8.219, 6.193], [8.595, 2.114, 9.58], [8.786, 9.761, 7.036], [3.688, 5.32, 9.811], [6.623, 9.384, 8.461], [3.448, 2.837, 9.205], [7.683, 5.137, 8.867], [5.402, 10.199, 12.803], [4.848, 4.446, 7.589], [6.923, 8.059, 6.111], [3.56, 4.6, 5.335], [10.395, 6.136, 9.668], [9.168, 6.605, 17.748], [0.083, 6.417, 8.1], [1.538, 10.343, 9.543], [8.781, 2.547, 8.06], [6.882, 7.654, 10.571], [2.696, 4.955, 12.222], [0.442, 9.933, 13.851], [1.75, 9.35, 10.751], [0.452, 0.403, 5.933], [0.976, 3.018, 12.028], [10.4, 6.648, 6.49], [6.131, 1.59, 6.614], [0.833, 4.936, 10.262], [7.749, 5.839, 12.457], [1.228, 3.154, 5.538], [1.095, 4.587, 11.826], [7.602, 1.926, 7.173], [0.953, 1.858, 6.499], [0.19, 7.398, 10.6], [5.069, 4.354, 5.982], [8.855, 5.752, 9.834], [5.486, 9.71, 11.222], [6.945, 2.167, 11.576], [2.431, 1.623, 7.109], [10.278, 2.245, 7.553], [0.456, 1.537, 11.746], [8.139, 1.326, 10.913], [3.51, 1.493, 8.301], [5.62, 2.829, 5.662], [5.017, 1.381, 7.767], [6.731, 6.176, 11.279], [5.697, 2.657, 12.488], [8.871, 6.285, 6.003], [4.108, 4.928, 11.319], [0.835, 1.148, 10.214], [7.275, 6.494, 6.344], [9.117, 6.862, 15.029], [1.153, 8.167, 11.638], [2.263, 4.556, 7.599], [8.531, 4.134, 7.929], [7.869, 10.272, 10.537], [10.399, 9.663, 6.866], [6.222, 5.468, 5.59], [3.064, 0.186, 9.11], [2.496, 7.5, 12.192], [7.186, 9.444, 6.925], [6.252, 6.99, 14.611], [4.037, 10.221, 23.652], [4.082, 7.209, 19.997], [5.983, 7.931, 19.46], [9.273, 2.575, 21.651], [7.533, 7.781, 23.607], [7.539, 10.224, 23.655], [5.784, 3.822, 23.235], [5.87, 3.022, 19.601], [7.536, 1.164, 22.13], [0.541, 1.402, 20.049], [7.454, 1.316, 19.963], [4.034, 2.528, 23.602], [0.587, 0.013, 18.507], [4.039, 6.409, 22.129], [9.286, 0.045, 21.841], [8.849, 3.984, 14.662], [4.033, 4.972, 23.66], [10.467, 8.852, 17.425], [2.279, 2.568, 21.65], [0.539, 4.968, 23.665], [9.281, 7.822, 21.649], [5.788, 0.046, 21.838], [7.585, 3.905, 19.817], [3.266, 3.734, 17.029], [5.568, 9.828, 18.645], [2.347, 2.927, 19.593], [0.39, 9.14, 19.937], [9.066, 3.671, 17.649], [5.788, 9.074, 23.227], [5.782, 2.572, 21.647], [0.129, 7.287, 16.227], [7.534, 4.973, 23.664], [7.314, 0.33, 17.98], [5.948, 7.109, 17.708], [0.529, 2.526, 23.605], [9.283, 3.823, 23.239], [2.759, 5.607, 16.484], [5.788, 5.293, 21.845], [3.954, 1.419, 19.834], [7.536, 6.412, 22.135], [7.877, 9.15, 19.054], [0.484, 3.865, 19.439], [2.29, 9.07, 23.228], [0.54, 6.406, 22.132], [7.242, 7.038, 16.255], [6.909, 10.022, 13.453], [2.295, 7.818, 21.643], [7.528, 2.53, 23.608], [4.043, 7.779, 23.6], [9.287, 5.296, 21.852], [9.307, 7.86, 19.487], [4.036, 1.16, 22.127], [9.139, 2.606, 19.505], [0.531, 6.557, 19.815], [7.582, 6.802, 20.069], [0.776, 5.376, 16.817], [0.544, 7.777, 23.599], [4.022, 3.965, 19.636], [2.288, 5.29, 21.842], [9.287, 9.075, 23.232], [2.579, 1.87, 14.811], [6.359, 2.208, 17.825], [0.537, 10.217, 23.658], [7.816, 3.307, 16.134], [2.202, 7.836, 19.517], [1.847, 1.72, 17.866], [2.284, 0.042, 21.839], [0.535, 1.158, 22.132], [2.285, 3.822, 23.235], [2.518, 9.662, 18.676], [5.789, 7.821, 21.643], [10.208, 5.087, 18.295], [3.999, 0.174, 18.441], [7.833, 10.263, 14.912], [3.883, 5.53, 14.704], [1.554, 9.671, 15.003], [4.668, 3.45, 11.526], [3.148, 0.086, 14.745], [2.902, 2.133, 16.477], [6.65, 4.916, 16.124], [6.044, 3.568, 13.778], [9.534, 10.245, 14.559], [5.725, 5.253, 14.45], [9.275, 0.975, 18.126], [1.758, 6.833, 15.082], [9.083, 5.492, 13.671], [7.55, 1.23, 15.836], [4.983, 1.274, 12.918], [7.489, 9.191, 16.275], [2.624, 7.03, 17.745], [2.732, 6.462, 13.589], [3.961, 0.672, 16.606]]}, "structure_after_r2SCAN": {"cell_angstrom": [10.5, 10.5, 29.0], "elements": "O O O O O O Si O O O O Si O Si O O O O O O Si Si O O O Si O O Si Si O O Si O O O Si Si O O O Si O Si O Si O O O O O Si Si Si O O Si Si O Si O Si O Si O O O Si O O O Si O O O Hf O O O Hf Hf Hf O O O Hf Hf O O O O O O O O O O O Hf O O Hf O Hf O Hf O O Hf Hf O O Hf O O Hf Hf Hf O O O O O Hf Hf Hf O O O O O O Hf O O O Hf Hf O O Hf Hf O O Ga Ga Ge O O O Ga Ge O O O Ga O O Ga O O O O Ga O", "tags": "100011010110110101000100011010111101001101001011100110001101101100100010121122221211212212122221111112212112212121122112222121111212211211122212111111111111111111111", "positions_angstrom": [[0.223, 5.37, 12.744], [0.661, 9.747, 8.311], [6.392, 0.08, 6.046], [7.056, 6.276, 7.936], [9.342, 1.384, 11.939], [6.591, 4.952, 10.061], [3.548, 4.322, 8.558], [1.03, 0.447, 12.847], [1.014, 5.761, 5.688], [0.296, 8.474, 12.821], [5.16, 5.937, 11.919], [2.032, 4.522, 5.987], [4.186, 9.413, 13.612], [6.676, 9.18, 10.127], [0.21, 8.219, 6.193], [8.591, 2.073, 9.566], [8.786, 9.761, 7.036], [3.692, 5.322, 9.799], [6.623, 9.384, 8.461], [3.448, 2.837, 9.205], [7.683, 5.137, 8.867], [5.338, 10.094, 12.7], [4.848, 4.446, 7.589], [6.923, 8.059, 6.111], [3.56, 4.6, 5.335], [10.42, 6.028, 9.645], [9.117, 6.412, 17.546], [0.083, 6.417, 8.1], [1.546, 10.315, 9.542], [8.781, 2.547, 8.06], [6.872, 7.614, 10.569], [2.685, 4.87, 12.16], [0.422, 9.77, 13.784], [1.774, 9.287, 10.712], [0.452, 0.403, 5.933], [1.013, 2.913, 12.056], [10.4, 6.648, 6.49], [6.131, 1.59, 6.614], [0.809, 4.767, 10.192], [7.722, 5.728, 12.409], [1.228, 3.154, 5.538], [1.094, 4.47, 11.773], [7.602, 1.926, 7.173], [0.953, 1.858, 6.499], [0.313, 7.266, 10.555], [5.069, 4.354, 5.982], [8.861, 5.73, 9.836], [5.436, 9.673, 11.106], [6.905, 2.068, 11.517], [2.431, 1.623, 7.109], [10.278, 2.245, 7.553], [0.439, 1.46, 11.751], [8.136, 1.268, 10.887], [3.51, 1.493, 8.301], [5.62, 2.829, 5.662], [5.017, 1.381, 7.767], [6.71, 6.129, 11.259], [5.669, 2.548, 12.44], [8.871, 6.285, 6.003], [4.104, 4.863, 11.291], [0.816, 1.094, 10.216], [7.275, 6.494, 6.344], [9.137, 6.754, 14.892], [1.25, 8.062, 11.578], [2.263, 4.556, 7.599], [8.531, 4.134, 7.929], [7.884, 10.206, 10.531], [10.399, 9.663, 6.866], [6.222, 5.468, 5.59], [3.064, 0.186, 9.11], [2.624, 7.428, 12.089], [7.186, 9.444, 6.925], [6.296, 6.88, 14.486], [3.959, 10.049, 23.424], [3.993, 7.06, 19.753], [5.91, 7.777, 19.25], [9.195, 2.402, 21.423], [7.455, 7.609, 23.379], [7.461, 10.052, 23.427], [5.706, 3.65, 23.007], [5.824, 2.885, 19.389], [7.458, 0.991, 21.902], [0.457, 1.234, 19.827], [7.377, 1.159, 19.741], [3.957, 2.356, 23.374], [0.51, -0.147, 18.306], [3.961, 6.236, 21.901], [9.208, -0.128, 21.613], [8.849, 3.834, 14.498], [3.956, 4.799, 23.432], [10.35, 8.666, 17.287], [2.201, 2.396, 21.422], [0.462, 4.796, 23.436], [9.203, 7.65, 21.421], [5.71, -0.127, 21.61], [7.538, 3.745, 19.593], [3.196, 3.572, 16.873], [5.484, 9.674, 18.447], [2.306, 2.781, 19.378], [0.32, 8.99, 19.751], [9.034, 3.483, 17.438], [5.711, 8.901, 22.999], [5.704, 2.399, 21.419], [0.152, 7.123, 16.092], [7.456, 4.801, 23.436], [7.232, 0.175, 17.79], [5.847, 6.962, 17.497], [0.452, 2.354, 23.377], [9.205, 3.651, 23.011], [2.725, 5.452, 16.322], [5.71, 5.12, 21.617], [3.865, 1.261, 19.609], [7.458, 6.239, 21.907], [7.785, 8.977, 18.846], [0.436, 3.697, 19.238], [2.212, 8.898, 22.999], [0.462, 6.233, 21.904], [7.252, 6.9, 16.151], [6.85, 9.868, 13.305], [2.217, 7.645, 21.415], [7.451, 2.358, 23.379], [3.965, 7.607, 23.372], [9.21, 5.124, 21.624], [9.233, 7.703, 19.276], [3.958, 0.987, 21.899], [9.091, 2.429, 19.285], [0.45, 6.392, 19.592], [7.507, 6.636, 19.835], [0.742, 5.158, 16.59], [0.467, 7.604, 23.371], [3.968, 3.827, 19.441], [2.21, 5.118, 21.614], [9.209, 8.902, 23.004], [2.526, 1.72, 14.624], [6.288, 2.056, 17.608], [0.46, 10.045, 23.43], [7.778, 3.14, 15.93], [2.108, 7.702, 19.316], [1.755, 1.558, 17.65], [2.206, -0.13, 21.61], [0.457, 0.986, 21.904], [2.208, 3.65, 23.007], [2.44, 9.501, 18.444], [5.711, 7.648, 21.415], [10.169, 4.898, 18.074], [3.918, 0.013, 18.237], [7.782, 10.095, 14.753], [3.932, 5.419, 14.605], [1.507, 9.537, 14.968], [4.67, 3.389, 11.489], [3.109, -0.066, 14.641], [2.816, 1.988, 16.289], [6.682, 4.792, 16.004], [6.051, 3.428, 13.738], [9.48, 10.042, 14.42], [5.766, 5.15, 14.348], [9.197, 0.805, 17.918], [1.754, 6.666, 14.906], [9.089, 5.381, 13.577], [7.495, 1.079, 15.625], [4.94, 1.17, 12.856], [7.426, 9.048, 16.122], [2.423, 6.911, 17.515], [2.835, 6.4, 13.492], [3.9, 0.533, 16.416]]}, "run_times": ["melt and quench of 2 cells with the learned potential PET-MAD, 64 runs (165 atoms): 2,608 to 5,691 s each on 4 vCPUs (AMD EPYC, Intel Xeon).", "r²SCAN relaxation, 128 runs (165 atoms): 103 to 816 s each on 16 vCPUs (AMD EPYC, Intel Xeon).", "HSE06 single point, 4 runs (165 atoms): 396 to 759 s each on 16 vCPUs (AMD EPYC)."]}